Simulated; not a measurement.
{"formula": "SrSiF", "space_group": "R-3m", "property": "effective masses", "method": {"name": "r²SCAN without spin–orbit coupling or phonons, as the bare bands' conductivity masses, averaged over each edge's carriers at 300 K", "program": "The DFT code and BoltzTraP2 26.3.1", "known_error": "In our tests against HSE06 with spin–orbit coupling, r²SCAN's mean masses were 8% off for the electrons of 12 semiconductors and 13% off for the holes of nine, which were mostly too light."}, "notes": ["A carrier's mass is the harmonic mean over directions.", "The distance to the next band is the least at one k-point, among the states within 0.1 eV of the edge.", "Coordinates of k are in the reciprocal axes of the conventional cell."], "values": {"electron_mass_mₑ": 0.3, "electron_masses_by_direction_mₑ": {"in the ab plane": 0.21, "along c": 3.0}, "electron_density_of_states_mass_mₑ": 1.3, "effective_density_of_conduction_states_at_300_K_per_cm3": 3.8e+19, "conduction_bottom_at": "zone-boundary point k = (0, 0.5, 1)", "distance_to_the_next_conduction_band_eV": 1.56, "hole_mass_mₑ": 1.3, "hole_masses_by_direction_mₑ": {"in the ab plane": 3.2, "along c": 0.59}, "hole_density_of_states_mass_mₑ": 3.5, "effective_density_of_valence_states_at_300_K_per_cm3": 1.6e+20, "valence_top_at": "zone-boundary point k = (0, 0, 1.5)", "distance_to_the_next_valence_band_eV": 1.12}, "structure": {"cell": {"a": 3.997, "c": 26.11}, "sites": [["Sr", "6c", 0, 0, 0.1009], ["Si", "6c", 0, 0, 0.3498], ["F", "6c", 0, 0, 0.1975]], "relaxed_in": "r²SCAN", "starting_structure": "a calculated one from the Alexandria database"}, "ground_state": {"method": "r²SCAN", "program": "dft", "energy_above_hull_meV_per_atom": 42, "magnetic_order": "none"}, "notes_on_the_results": {"notes": ["The remaining notes are on the crystal's structure and ground state.", "At its size, the gap in r²SCAN is typically 20 to 40% too narrow, by our tests, and can be under half the real one."]}, "run_times": {"this_property": ["r²SCAN single point with band energies, 5 runs (6 atoms, 242 k-points): from 5 s (bands at 1 k-point) to 17 s (bands at 264 k-points) on 4 vCPUs (AMD EPYC), summing to 62 s.", "r²SCAN single point with band energies, 2 runs (6 atoms, 242 k-points, bands at 320 k-points): 7 to 9 s each on 16 vCPUs (AMD EPYC).", "BoltzTraP2, band interpolation and Boltzmann transport (6 atoms, 2 bands, 742 irreducible k-points): 40 s on 4 vCPUs (AMD EPYC).", "Together these used 11 vCPU-minutes."]}}